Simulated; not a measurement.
{"formula": "NaMgCl3", "space_group": "R-3", "property": "relaxed structure and formation energy", "method": {"name": "r²SCAN", "program": "dft", "known_error": "On oxides and halides in our tests, it missed measured formation enthalpies by 0.07 eV per atom and volumes by 1% on average. Its competing phases and elements may have used any of our builds. Put on one zero, their energies agreed within 0.13 meV per atom in nine of ten, but about one magnetic run in fifty ended in another state."}, "notes": ["A learned potential took the relaxation's first steps, and DFT finished it. No distortion of lower symmetry was looked for, except any that an order of spins or orbitals brings, so the crystal may be unstable against one.", "The hull is built from a list of measured and predicted phases of these elements, in the same method. Most of those were relaxed by a learned potential and then loosely by DFT, which in a few left the potential's cell as it was.", "The formation energy is relative to bcc Na, hcp Mg and Cl₂ molecules.", "The gap of a halide in r²SCAN is typically 25 to 35% too narrow, by our tests."], "values": {"formation_energy_eV_per_atom": -2.135, "energy_above_hull_meV_per_atom": 6, "cohesive_energy_eV_per_atom": 3.47, "band_gap_eV": 6.21, "gap_is_direct": true, "least_direct_gap_eV": 6.21, "density_g_per_cm3": 2.24, "volume_Å3_per_atom": 22.76, "magnetic_order": "none", "dimensions_of_bonding": 3, "is_polar": false, "nearest_neighbours_Å": {"Mg–Cl": 2.49, "Na–Cl": 2.72}, "neighbours": {"Na": "6 Cl (3 at 2.72 and 3 at 2.87 Å) [NaCl₆ octahedron, angles 75 to 99°]", "Mg": "6 Cl (3 at 2.49 and 3 at 2.54 Å) [MgCl₆ octahedron, angles 83 to 95°]", "Cl": "2 Mg at 2.49 and 2.54 Å and 2 Na at 2.72 and 2.87 Å"}, "shortest_distances_of_other_pairs_Å": {"Na–Mg": 3.57, "Mg–Mg": 3.77, "Na–Na": 3.83}, "lowest_mixture_of_other_formulas": [{"formula": "MgCl2", "space_group": "R-3m", "share_of_atoms": 0.5, "formation_energy_eV_per_atom": -2.164, "structure_is_from": "the Materials Project"}, {"formula": "Na6MgCl8", "space_group": "Fm-3m", "share_of_atoms": 0.5, "formation_energy_eV_per_atom": -2.116, "structure_is_from": "the Materials Project"}], "energy_above_that_mixture_meV_per_atom": 6}, "structure": {"cell": {"a": 6.514, "c": 18.583}, "sites": [["Na", "6c", 0, 0, 0.147], ["Mg", "6c", 0, 0, 0.3393], ["Cl", "18f", 0.0096, 0.3715, 0.9233]], "relaxed_in": "r²SCAN", "before_relaxation": {"source": "a calculated one from the Materials Cloud three-dimensional crystals database, as copied in the data set Massive Atomic Diversity", "space_group": "R-3", "cell": {"a": 6.502, "c": 18.565}, "sites": [["Na", "6c", 0, 0, 0.1456], ["Mg", "6c", 0, 0, 0.339], ["Cl", "18f", 0.0098, 0.3744, 0.9234]]}}, "notes_on_the_results": {"notes": ["Through its 6 Cl, Na shares a face with 1 Mg, edges with 3 Na, and corners with 9 Mg. Through its 6 Cl, Mg shares a face with 1 Na, edges with 3 Mg, and corners with 9 Na.", "Only estimates put some other structures of this formula higher, so one may still be lower. They rest partly on a stored DFT result in the DFT code's r²SCAN+rVV10, shifted by a fit to the scale of the DFT code's r²SCAN, and partly on structures that a learned potential relaxed, and DFT didn't. The nearest are in space groups Pnma and P6_3/mmc, and are estimated to lie about 10 and 130 meV per atom higher.", "The relaxed crystal is itself among the listed phases, one from Alexandria.", "No moments survive from a start with parallel spins.", "The band gap is direct, at Γ. The valence bands are as high at a point near k = (0.14, −0.08, 0.24), to within 0.01 eV. Here k is in the reciprocal axes of the conventional cell."]}, "run_times": {"relaxation_and_ground_state": ["r²SCAN single point, 2 runs (10 atoms): 5 s (196 k-points) and 10 s (50 k-points, spin-polarised) on 4 vCPUs.", "r²SCAN relaxation (10 atoms, 50 k-points, 5 steps): 9 s on 4 vCPUs (Intel Xeon Platinum 8259CL).", "r²SCAN single point with band energies, 3 runs (10 atoms, 50 k-points): from 7 s (bands at 26 k-points) to 11 s (bands at 63 k-points) on 4 vCPUs (AMD EPYC), summing to 25 s.", "Together these used 3.3 vCPU-minutes."]}}